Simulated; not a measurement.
{"formula": "MgCr2S4", "space_group": "P-3m1", "property": "relaxed structure and formation energy", "method": {"name": "r²SCAN+rVV10", "program": "dft", "known_error": "On layered crystals in our tests, it missed measured formation enthalpies by 0.08 eV per atom and volumes by 1.9% on average. Its competing phases and elements may have used any of our builds. Put on one zero, their energies agreed within 0.13 meV per atom in nine of ten, but about one magnetic run in fifty ended in another state."}, "notes": ["A learned potential took the relaxation's first steps, and DFT finished it. No distortion of lower symmetry was looked for, except any that an order of spins or orbitals brings, so the crystal may be unstable against one.", "The hull is built from a list of measured and predicted phases of these elements, in the same method. Most of those were relaxed by a learned potential and then loosely by DFT, which in a few left the potential's cell as it was.", "In our tests the cohesive energies of 22 transition metals missed by 0.4 eV per atom on average, and a compound carries its elements' errors in proportion.", "A label such as S1 counts that element's sites, in the structure's order.", "The formation energy is relative to hcp Mg, antiferromagnetic bcc Cr and orthorhombic S₈.", "Without a U, the gap in r²SCAN+rVV10 of a compound with moments on an open d shell can be several times too narrow.", "r²SCAN+rVV10 can choose the wrong magnetic order, or give one to a crystal that really has none."], "caution": "Some of these results are doubtful; see the notes after them.", "values": {"formation_energy_eV_per_atom": -1.164, "energy_above_hull_meV_per_atom": 89, "cohesive_energy_eV_per_atom": 4.25, "band_gap_eV": 0.78, "gap_is_direct": false, "least_direct_gap_eV": 1.51, "density_g_per_cm3": 3.49, "volume_Å3_per_atom": 17.45, "magnetic_order": "ferromagnetic", "kind_of_order_is_decided_in_this_method": false, "net_moment_μB_per_formula_unit": 6.0, "dimensions_of_bonding": 2, "is_polar": false, "nearest_neighbours_Å": {"Cr–S": 2.35, "Mg–S": 2.55}, "neighbours": {"Mg": "6 S at 2.55 Å [MgS₆ octahedron, angles 87 to 93°]", "Cr": "6 S (3 at 2.35 and 3 at 2.54 Å) [CrS₆ octahedron, angles 87 to 96°]", "S1": "3 Cr at 2.54 Å and 3 Mg at 2.55 Å", "S2": "3 Cr at 2.35 Å"}, "shortest_distances_of_other_pairs_Å": {"Mg–Cr": 3.1, "Mg–Mg": 3.49, "Cr–Cr": 3.49}, "lowest_mixture_of_other_formulas": [{"formula": "Cr2S3", "space_group": "R-3", "share_of_atoms": 0.714, "formation_energy_eV_per_atom": -1.059, "structure_is_from": "the Materials Project"}, {"formula": "MgS", "space_group": "Fm-3m", "share_of_atoms": 0.286, "formation_energy_eV_per_atom": -1.699, "structure_is_from": "the Materials Project"}], "energy_above_that_mixture_meV_per_atom": 78}, "structure": {"cell": {"a": 3.493, "c": 11.562}, "sites": [["Mg", "1a", 0, 0, 0], ["Cr", "2c", 0, 0, 0.2682], ["S", "2d", "1/3", "2/3", 0.1348], ["S", "2d", "1/3", "2/3", 0.6281]], "relaxed_in": "r²SCAN+rVV10", "before_relaxation": {"source": "a calculated one from the Materials Project", "space_group": "P-3m1", "cell": {"a": 3.508, "c": 12.079}, "sites": [["Mg", "1a", 0, 0, 0], ["Cr", "2c", 0, 0, 0.2597], ["S", "2d", "1/3", "2/3", 0.1311], ["S", "2d", "1/3", "2/3", 0.6416]]}}, "notes_on_the_results": {"notes": ["Through its 6 S, Mg shares faces with 2 Cr, edges with 6 Mg, and corners with 12 Cr. Through its 6 S, Cr shares a face with 1 Mg, edges with 6 Cr, and corners with 6 Mg.", "The strongest bonds, judged by their lengths, form layers, and the shortest contact between those is S–S at 3.58 Å.", "The crystal lies 89 meV per atom above another structure of this formula, one from the Materials Project in space group Fd-3m. That structure has a formation energy of −1.253 eV per atom and 18.7 Å³ per atom, and is listed with 14 atoms in its primitive cell. On its own mesh of k-points, that structure's gap is 1.7 eV in r²SCAN+rVV10 (a full calculation may find another magnetic order, and a gap that differs by about 1 eV).", "The magnetic order is undecided, since the lowest states are too close to rank with confidence.", "The gap depends on the order: in r²SCAN+rVV10 and on the same k-points, another state, with opposed spins and no net moment, has a gap that is 0.06 eV wider.", "The band gap is indirect, from a point near k = (0.09, 0, 0.11) to a point near k = (0.31, 0.29, 0.11). Both edges of the gap belong to the majority spin. The least direct gap within one spin lies at a point near k = (0, 0.26, 0.37). Here k is in the reciprocal axes of the conventional cell."]}, "run_times": {"relaxation_and_ground_state": ["The learned potential PET-OMat, first guess at the structure, which DFT may not use (7 atoms): 11 s on 4 vCPUs (AMD EPYC).", "r²SCAN+rVV10 single point, 7 runs (7 atoms): from 6 s (225 k-points, light settings) to 13 s (432 k-points, spin-polarised) on 4 vCPUs (AMD EPYC), summing to 65 s.", "r²SCAN+rVV10 single point, 8 runs (spin-polarised, light settings): from 6 s (14 atoms, 144 k-points) to 15 s (28 atoms, 72 k-points) on 16 vCPUs (AMD EPYC), summing to 79 s.", "r²SCAN+rVV10 relaxation (7 atoms, 98 k-points, spin-polarised, 8 steps): 16 s on 4 vCPUs (AMD EPYC).", "r²SCAN+rVV10 relaxation, 3 runs (spin-polarised): from 8 s (7 atoms, 225 k-points, 4 steps) to 10 s (7 atoms, 432 k-points, 2 steps) on 16 vCPUs (AMD EPYC), summing to 27 s.", "r²SCAN+rVV10 single point with band energies, 2 runs (7 atoms, 432 k-points, spin-polarised): 8 s (bands at 45 k-points) and 10 s (bands at 113 k-points) on 16 vCPUs (AMD EPYC).", "Together these used 39 vCPU-minutes."]}}